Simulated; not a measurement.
{"formula": "Zr4InC3", "space_group": "P6_3/mmc", "property": "Bader charges", "method": {"name": "r²SCAN, with Bader's analysis of the density", "program": "our DFT code", "known_error": "In our tests on over 100 crystals, our DFT code's and VASP's mean charges of an element differed by 0.01 e in the median, and by about 0.3 e at most, in perchlorates, where our DFT code's match a calculation with all the electrons."}, "notes": ["Sites are numbered by element in the order of the structure's list, and are given only where an element's atoms differ by 0.05 e or more.", "A Bader charge is not an oxidation state: in a salt it's usually smaller, and in an alloy it also counts how the atoms share the space.", "Our own script averages the atoms' charges, and gives any maximum of the density on a bond between two like atoms of a non-metal or metalloid to those atoms.", "Electrons between the atoms, as in an electride, count as an atom's unless the density has a maximum there."], "values": {"mean_charges_e": {"Zr": 1.81, "In": -0.96, "C": -2.1}, "charges_of_unlike_sites_e": {"Zr1": 1.68, "Zr2": 1.94}, "mean_basin_volumes_Å3": {"Zr": 13.0, "In": 29.4, "C": 14.9}}, "structure": {"cell": {"a": 3.361, "c": 25.765}, "sites": [["Zr", "4e", 0, 0, 0.1522], ["Zr", "4f", "1/3", "2/3", 0.0505], ["In", "2c", "1/3", "2/3", 0.25], ["C", "2a", 0, 0, 0], ["C", "4f", "1/3", "2/3", 0.608]], "relaxed_in": "r²SCAN", "starting_structure": "a calculated one from the Open Quantum Materials Database"}, "ground_state": {"method": "r²SCAN", "program": "our DFT code", "energy_above_hull_meV_per_atom": 0, "magnetic_order": "none"}, "run_times": {"this_property": ["Our DFT code, r²SCAN single point with Bader charges (16 atoms, 450 k-points): 34 s on 4 vCPUs (AMD EPYC)."]}}